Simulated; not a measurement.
{"formula": "K2Pt(CN)4", "space_group": "Pccn", "property": "refractive index and optical absorption", "method": {"name": "r²SCAN by independent particles, moved to HSE06's gap, without excitons, local fields, phonons or spin–orbit coupling", "program": "dft", "known_error": "In our tests on 54 crystals with direct gaps over 1.2 eV, it missed the refractive index measured below the gap by 3% on average, while Abbe numbers were about a quarter too high, and absorption near the edge was often only half the measured."}, "notes": ["If p, d or f levels of Pt form a band edge, spin–orbit coupling mixes them, which can shrink the spread between polarisations.", "The onsets share the error of HSE06's gap. In our tests on nine compounds of Pd, Pt or Ir without moments, none an oxide, fluoride or chloride, HSE06 missed the measured gap by 0.3 eV on average, either way.", "The remaining notes are on the crystal's structure and ground state.", "The gap in r²SCAN is typically 20 to 30% too narrow, by our tests.", "With spin–orbit coupling a gap in r²SCAN is usually too narrow, so it needn't be nearer the real one than the gap without."], "caution": "Some of these results are doubtful; see the notes after them.", "values": {"refractive_index_at_long_wavelengths": 1.72, "electronic_permittivity": 2.96, "refractive_index_at_589_nm": 1.78, "refractive_index_at_589_nm_by_polarisation": {"along a": 1.79, "along b": 1.8, "along c": 1.75}, "birefringence_at_long_wavelengths": 0.132, "birefringence_at_589_nm": 0.058, "abbe_number": 12, "onset_of_direct_absorption_at_1_per_μm_eV": 3.2, "onset_above_band_gap_eV": 0.0, "onset_of_direct_absorption_at_10_per_μm_eV": 3.23, "direct_absorption_at_589_nm_per_μm": 0, "efficiency_of_an_ideal_solar_cell_0.5_μm_thick_by_direct_absorption_percent": 2.8}, "structure": {"cell": {"a": 9.079, "b": 13.689, "c": 7.017}, "sites": [["K", "8e", 0.1446, 0.6025, 0.2033], ["Pt", "4c", 0.25, 0.25, 0.4122], ["C", "8e", 0.0403, 0.2098, 0.9174], ["C", "8e", 0.1958, 0.1102, 0.4065], ["N", "8e", 0.0827, 0.6862, 0.5754], ["N", "8e", 0.165, 0.0278, 0.3973]], "relaxed_in": "r²SCAN", "starting_structure": "a measured one from the Crystallography Open Database"}, "ground_state": {"method": "r²SCAN", "program": "dft", "energy_above_hull_meV_per_atom": 8, "magnetic_order": "none"}, "notes_on_the_results": {"notes": ["Every transition is moved up by 0.80 eV, which makes the least direct gap 3.20 eV, as in HSE06. That is also its band gap, to within 0.02 eV.", "The transition across r²SCAN's least direct gap, at Γ, is allowed: its Kane energy 2|p|²/m is 2.17 eV, as a mean over polarisations (0.00 along a, 0.00 along b and 6.5 along c). That is summed over the 2 transitions within about 0.03 eV of the lowest. Another strong transition lies only 0.07 eV higher, and isn't counted.", "Some polarisation reaches 1 per μm at 3.20 eV, and at 4.84 eV all of them do, a spread of 1.64 eV. By axis, it is first reached at 4.83 eV along a, 4.84 eV along b and 3.20 eV along c.", "Up to 10 eV, the mean ε₂, smoothed by 0.1 eV, has 5 peaks, of which the lowest in energy and the most prominent are 2.2 at 3.3 eV, 1.5 at 7.1 eV, 4.3 at 7.8 eV and 6.1 at 8.7 eV.", "Sunlight (AM1.5G) offers 1.1 mA/cm² above the band gap of 3.19 eV, of which a film 500 nm thick on a mirror, with no reflection at its front, absorbs 1.1. With only the radiative loss of a perfect absorber with that gap, a film's efficiency would be 2.8%.", "Spin–orbit coupling, which is left out, narrows the least direct gap by 0.18 eV, and may move the onsets by as much.", "The remaining notes are on the crystal's structure and ground state.", "The ground state's band edges weren't searched for again with spin–orbit coupling, so its gap with that may be too wide."]}, "run_times": {"this_property": ["HSE06 single point with band energies (44 atoms, 12 k-points, bands at 2 k-points): 44 s on 32 vCPUs (AMD EPYC).", "r²SCAN single point with independent-particle optics (44 atoms, 24 k-points, 331 bands, k·p interpolation between the k-points): 70 s on 16 vCPUs (AMD EPYC).", "r²SCAN single point with independent-particle optics (44 atoms, 24 k-points, 1 k-point for the optics, 90 empty bands): 24 s on 16 vCPUs (AMD EPYC).", "Together these used 49 vCPU-minutes."]}}